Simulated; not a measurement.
{"material": "amorphous Ti₀.₆Hf₀.₄O₂ on 4H-SiC", "family": "amorphous insulators on GaN and silicon carbide", "design": {"channel": "4H-SiC", "host": "Ti", "guest": "Hf", "share": 0.4, "nitrogen": 0}, "what": "one cell of amorphous Ti₀.₆Hf₀.₄O₂", "formula": "Hf14Ti21O70", "method": "Quenched from the melt with the learned potential PET-MAD, which also gave the vibrations, and relaxed with its cell in r²SCAN (our DFT code). The gap with vibrations is from one snapshot, so its difference from the gap at rest is noisy. A gap is at Γ. It passes over one filled level for every 20 anions, and up to as many empty ones that are spread over fewer than ten atoms. The optical permittivity is from r²SCAN in VASP.", "check_against_measurements": {"summary": "Barriers for holes were compared with 18 photoemission values from three groups, mostly of simple oxides on GaN. A change of insulator within one group's values was 0.63 eV off, against 1.03 eV for predicting no change, but among the metal oxides alone it was hardly better than predicting no change. Barriers for electrons failed the same check (1.6 eV off, no better than no change), and oxynitrides, the interface's own dipole and the other properties are unchecked.", "properties": {"barrier for holes": {"bar": "missed, with an error in a change of 0.63 eV, where 0.5 was allowed and predicting no change gives 1.03", "least_change_taken_as_resolved": "0.65 eV"}}, "failed": {"barrier for electrons": "an error in a change of 1.63 eV, against a bar of 0.50 and 1.60 for predicting no change"}}, "known_limit": "Against 12 measured cases on GaN and SiC, ten of this method's conduction edges were within about 0.8 eV, as often high as low. MgO's was about 3 eV too low, and that of an oxide of Al and Ti 1.5 eV too high. So a change in the barrier for electrons between insulators was no better than predicting none.", "caveats": ["By our own rule, a cell is partly crystallised if its cations' strongest Bragg peak is over half a perfect crystal's. Glassy ones have 0.15 to 0.4 of it, and some lie between.", "The hybrid's gaps of these glasses can miss those of real films by about 2 eV either way. Silica's is 9.9 eV against a measured 8.9 (Afanas'ev and Stesmans, 2000), and MgO's barriers on GaN are 2.3 eV for holes and 0.1 for electrons, against a measured 1.2 and 2.8 (Supardan and colleagues, 2019)."], "quench_ps": 13.8, "partly_crystallised": false, "density_g_cm3": 5.623, "optical_permittivity_zz": 4.345, "gap_ev": {"r2scan": 3.481, "hse06": 4.738, "dielectric_dependent_pbe0": 5.312, "dielectric_dependent_pbe0_with_vibrations": 4.877}, "cations": {"Hf": {"anions_around": 6.286, "median_bond_angstrom": 2.104}, "Ti": {"anions_around": 5.333, "median_bond_angstrom": 1.924}}, "largest_force_left_ev_angstrom": 0.037, "structure_from_learned_potential": {"lattice_angstrom": [[11.17, 0.0, 0.0], [0.0, 11.17, 0.0], [0.0, 0.0, 11.17]], "sites_fractional": [["Hf", 0.8575, 0.9815, 0.6904], ["O", 0.178, 0.4228, 0.9524], ["O", 0.928, 0.5011, 0.5339], ["Hf", 0.3754, 0.9609, 0.8128], ["O", 0.4553, 0.6163, 0.3634], ["O", 0.2407, 0.5894, 0.0962], ["O", 0.8625, 0.8587, 0.5134], ["O", 0.2904, 0.1237, 0.7728], ["O", 0.7691, 0.7127, 0.892], ["O", 0.6202, 0.8932, 0.9949], ["O", 0.7216, 0.8343, 0.2509], ["O", 0.7287, 0.4527, 0.7269], ["O", 0.3565, 0.9478, 0.9962], ["O", 0.8942, 0.3754, 0.1668], ["Ti", 0.2081, 0.9277, 0.0997], ["Hf", 0.7196, 0.7525, 0.0847], ["Ti", 0.4811, 0.8988, 0.1004], ["O", 0.7519, 0.6784, 0.4296], ["Hf", 0.7893, 0.2356, 0.1232], ["Ti", 0.8929, 0.6613, 0.5331], ["O", 0.4582, 0.2479, 0.631], ["Hf", 0.4042, 0.5912, 0.7497], ["Ti", 0.001, 0.079, 0.9279], ["O", 0.9083, 0.3227, 0.7062], ["O", 0.5797, 0.6646, 0.6695], ["O", 0.8274, 0.1549, 0.2821], ["O", 0.6607, 0.0166, 0.4247], ["Ti", 0.5219, 0.0872, 0.3495], ["O", 0.4085, 0.3103, 0.9911], ["O", 0.977, 0.505, 0.9063], ["O", 0.8651, 0.0818, 0.541], ["O", 0.967, 0.8444, 0.7376], ["Ti", 0.6685, 0.0312, 0.8974], ["Hf", 0.1352, 0.7448, 0.7233], ["O", 0.6962, 0.1209, 0.0192], ["Ti", 0.7221, 0.8541, 0.4052], ["O", 0.0539, 0.7185, 0.8921], ["O", 0.9424, 0.1268, 0.0817], ["O", 0.4424, 0.5002, 0.1061], ["Ti", 0.2966, 0.4066, 0.0711], ["Hf", 0.3865, 0.6536, 0.1981], ["O", 0.0702, 0.2148, 0.328], ["Hf", 0.5258, 0.3385, 0.5028], ["Ti", 0.7548, 0.2945, 0.8082], ["Ti", 0.7738, 0.1658, 0.4453], ["Ti", 0.7902, 0.3975, 0.5693], ["O", 0.2522, 0.3269, 0.1974], ["Ti", 0.8856, 0.4861, 0.0578], ["O", 0.2359, 0.6362, 0.3217], ["O", 0.4489, 0.7943, 0.7861], ["Ti", 0.1335, 0.5826, 0.9645], ["Ti", 0.016, 0.8637, 0.4407], ["Hf", 0.1635, 0.0641, 0.6511], ["Ti", 0.0061, 0.1005, 0.2414], ["O", 0.5349, 0.7354, 0.1309], ["O", 0.7577, 0.5786, 0.0911], ["O", 0.452, 0.971, 0.6427], ["O", 0.8598, 0.9734, 0.8882], ["O", 0.1166, 0.8032, 0.1519], ["O", 0.5663, 0.5559, 0.8812], ["O", 0.6926, 0.2602, 0.5734], ["O", 0.5164, 0.0182, 0.2021], ["O", 0.8124, 0.6605, 0.6675], ["O", 0.3772, 0.425, 0.7868], ["O", 0.9767, 0.9612, 0.3201], ["O", 0.6872, 0.915, 0.7255], ["O", 0.5139, 0.0799, 0.854], ["O", 0.1281, 0.9478, 0.5186], ["Ti", 0.6944, 0.6072, 0.7813], ["O", 0.6683, 0.4634, 0.4752], ["O", 0.7592, 0.1337, 0.7795], ["O", 0.016, 0.5795, 0.1135], ["O", 0.8337, 0.3305, 0.9456], ["O", 0.8833, 0.3, 0.467], ["O", 0.378, 0.3779, 0.4045], ["O", 0.1649, 0.2076, 0.5428], ["O", 0.1193, 0.4064, 0.7048], ["O", 0.1626, 0.4253, 0.4448], ["O", 0.0488, 0.7161, 0.5665], ["O", 0.2188, 0.8996, 0.7365], ["O", 0.6459, 0.3505, 0.1003], ["O", 0.5939, 0.2305, 0.3638], ["O", 0.3695, 0.1263, 0.3867], ["Hf", 0.5867, 0.6261, 0.4858], ["Ti", 0.9099, 0.805, 0.9022], ["O", 0.1657, 0.0484, 0.1885], ["O", 0.0136, 0.0758, 0.7392], ["O", 0.8838, 0.8166, 0.0599], ["O", 0.5763, 0.8112, 0.4892], ["Hf", 0.3011, 0.5417, 0.4652], ["O", 0.996, 0.7164, 0.3507], ["Ti", 0.5519, 0.852, 0.6584], ["Hf", 0.4248, 0.2529, 0.8016], ["Ti", 0.0286, 0.3648, 0.8301], ["Hf", 0.2443, 0.2565, 0.3652], ["O", 0.1099, 0.97, 0.965], ["O", 0.4583, 0.5081, 0.5717], ["O", 0.5961, 0.3121, 0.8583], ["O", 0.3427, 0.8323, 0.1816], ["Hf", 0.0444, 0.3467, 0.5528], ["O", 0.0671, 0.2244, 0.9009], ["O", 0.2476, 0.6374, 0.8429], ["Ti", 0.5478, 0.4138, 0.9981], ["Ti", 0.0932, 0.6688, 0.2313], ["O", 0.2789, 0.645, 0.6159]]}, "structure_after_r2scan": {"lattice_angstrom": [[11.125, 0.023, -0.123], [0.023, 11.421, -0.261], [-0.123, -0.261, 10.755]], "sites_fractional": [["Hf", 0.8614, 0.9758, 0.682], ["O", 0.18, 0.4319, 0.9634], ["O", 0.9398, 0.4939, 0.5102], ["Hf", 0.3726, 0.9519, 0.8218], ["O", 0.4597, 0.6052, 0.3607], ["O", 0.2275, 0.6735, 0.0894], ["O", 0.8677, 0.8565, 0.4962], ["O", 0.2894, 0.1123, 0.7794], ["O", 0.7763, 0.7231, 0.8722], ["O", 0.6229, 0.8941, 0.9913], ["O", 0.7067, 0.8478, 0.2381], ["O", 0.7348, 0.4561, 0.7468], ["O", 0.3537, 0.9431, 0.0119], ["O", 0.8858, 0.3931, 0.1731], ["Ti", 0.2172, 0.9434, 0.1424], ["Hf", 0.7195, 0.754, 0.0734], ["Ti", 0.4848, 0.8966, 0.1089], ["O", 0.7488, 0.6776, 0.3926], ["Hf", 0.769, 0.267, 0.1142], ["Ti", 0.9066, 0.6506, 0.4966], ["O", 0.4518, 0.2393, 0.6306], ["Hf", 0.4092, 0.5859, 0.7517], ["Ti", 0.0085, 0.0849, 0.9375], ["O", 0.9127, 0.3274, 0.7024], ["O", 0.5721, 0.663, 0.6672], ["O", 0.8077, 0.1785, 0.2799], ["O", 0.6613, 0.0112, 0.4379], ["Ti", 0.5267, 0.0796, 0.3596], ["O", 0.4109, 0.2849, 0.9968], ["O", 0.9824, 0.5075, 0.8942], ["O", 0.8664, 0.0903, 0.5432], ["O", 0.9656, 0.8386, 0.7311], ["Ti", 0.6728, 0.0273, 0.8997], ["Hf", 0.1417, 0.7378, 0.7197], ["O", 0.6952, 0.1261, 0.024], ["Ti", 0.7195, 0.8529, 0.4009], ["O", 0.0608, 0.7246, 0.893], ["O", 0.9369, 0.1508, 0.0837], ["O", 0.4076, 0.5022, 0.091], ["Ti", 0.2974, 0.3761, 0.0679], ["Hf", 0.3875, 0.6607, 0.1952], ["O", 0.0546, 0.2296, 0.3485], ["Hf", 0.5235, 0.336, 0.5123], ["Ti", 0.754, 0.2844, 0.792], ["Ti", 0.7639, 0.1803, 0.4637], ["Ti", 0.7973, 0.4286, 0.5797], ["O", 0.2394, 0.3113, 0.1968], ["Ti", 0.8913, 0.4896, 0.0499], ["O", 0.2344, 0.6172, 0.315], ["O", 0.4464, 0.7904, 0.7937], ["Ti", 0.1372, 0.5911, 0.9621], ["Ti", 0.0152, 0.8751, 0.3911], ["Hf", 0.1647, 0.0539, 0.6469], ["Ti", 0.9627, 0.1315, 0.2514], ["O", 0.5311, 0.7288, 0.1149], ["O", 0.7661, 0.585, 0.0703], ["O", 0.4438, 0.9566, 0.6431], ["O", 0.8673, 0.9747, 0.8937], ["O", 0.1216, 0.8423, 0.2395], ["O", 0.5695, 0.5684, 0.8824], ["O", 0.6954, 0.2761, 0.6032], ["O", 0.5233, 0.0273, 0.199], ["O", 0.784, 0.6162, 0.6156], ["O", 0.403, 0.4237, 0.8205], ["O", 0.9458, 0.9845, 0.3021], ["O", 0.6892, 0.9127, 0.7208], ["O", 0.5149, 0.0732, 0.8544], ["O", 0.115, 0.938, 0.5049], ["Ti", 0.6971, 0.6094, 0.7746], ["O", 0.6657, 0.4539, 0.4721], ["O", 0.7645, 0.1257, 0.7793], ["O", 0.0255, 0.5836, 0.1124], ["O", 0.8311, 0.3347, 0.9452], ["O", 0.8649, 0.308, 0.4669], ["O", 0.3819, 0.359, 0.3977], ["O", 0.1687, 0.1915, 0.5416], ["O", 0.1308, 0.3842, 0.6992], ["O", 0.1708, 0.4109, 0.4476], ["O", 0.0446, 0.6883, 0.573], ["O", 0.2172, 0.8942, 0.7348], ["O", 0.6288, 0.3768, 0.0919], ["O", 0.5993, 0.222, 0.3802], ["O", 0.3779, 0.1144, 0.4028], ["Hf", 0.6044, 0.6215, 0.4784], ["Ti", 0.9183, 0.8125, 0.9019], ["O", 0.2044, 0.0717, 0.23], ["O", 0.0187, 0.0657, 0.7426], ["O", 0.8883, 0.8101, 0.066], ["O", 0.5805, 0.8033, 0.4879], ["Hf", 0.3058, 0.525, 0.4595], ["O", 0.987, 0.706, 0.3456], ["Ti", 0.549, 0.8451, 0.6593], ["Hf", 0.4274, 0.2334, 0.8058], ["Ti", 0.0389, 0.3621, 0.8261], ["Hf", 0.246, 0.2319, 0.3603], ["O", 0.1096, 0.9812, 0.0047], ["O", 0.4543, 0.495, 0.582], ["O", 0.5996, 0.3051, 0.854], ["O", 0.3597, 0.8433, 0.2126], ["Hf", 0.0428, 0.329, 0.5329], ["O", 0.0733, 0.2254, 0.9059], ["O", 0.2474, 0.6264, 0.8363], ["Ti", 0.5311, 0.4263, 0.9713], ["Ti", 0.1055, 0.6783, 0.2283], ["O", 0.2829, 0.6402, 0.6101]]}, "run_times": ["r²SCAN and HSE06 on the channel's crystal in our DFT code (8 atoms): 8 s on 16 vCPUs (Intel Xeon).", "melt, quench and vibrations of the glass with PET-MAD, 6 runs (105 atoms): 894 to 1,101 s each on 4 vCPUs (Intel Xeon).", "r²SCAN relaxation of the glass in our DFT code, 6 runs (105 atoms): 194 to 494 s each on 16 vCPUs (AMD EPYC).", "levels of the glass in our DFT code, once with HSE06 and twice with dielectric-dependent PBE0, 6 runs (105 atoms): 345 to 821 s each on 16 vCPUs (AMD EPYC, Intel Xeon).", "melt and quench of the insulator on the channel with PET-MAD, 10 runs (276 atoms): 770 to 1,872 s each on 16 vCPUs (AMD EPYC, Intel Xeon).", "r²SCAN relaxation of the stack in our DFT code, 10 runs (372 atoms): 232 to 627 s each on 16 vCPUs (AMD EPYC, Intel Xeon)."]}